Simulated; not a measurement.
{"material": "amorphous Ta₄₈W₂₆Ge₁₇Ti₉ oxide", "nominal_atomic_percent": {"Ge": 4.86, "O": 71.43, "Ta": 13.71, "Ti": 2.57, "W": 7.43}, "how_its_cells_were_made": "The learned potential PET-MAD-S 1.6 cooled 6 melts of about 102 atoms (starting temperature 3900 to 4400 K) at 86 to 96 K/ps, with its pressure corrected to DFT's, to 45% of their starting temperature, and then to 300 K in a few ps. VASP, in r²SCAN+rVV10 without spin, then relaxed each glass's atoms and volume at 0 K. Springs kept the hot anions from pairing. So fast a quench leaves more disorder than a real glass has, and the composition may really crystallise or unmix.", "cells": 6, "density": {"method": "The volume that VASP's r²SCAN+rVV10 gave after the learned potential's quench.", "known_error": "It was 4% from the measured density (root mean square) in 45 oxide glasses and dense films.", "caution": "Some of these results are doubtful; see the notes after them.", "g_per_cm3": 6.01, "notes_on_the_results": {"caution": ["In cell 1, 9.2% of the volume lies over 2.2 Å from any atom, where another cell of this glass has 1%. Such holes can put the density, the conductivity and the dielectric constants far under a dense film's."]}}, "thermal_conductivity": {"method": "Calculated by the harmonic theory of Allen and Feldman, in r²SCAN+rVV10 without spin, by our plane-wave PAW DFT code. That relaxed each cell's atoms again at its volume, to 0.003 eV/Å, and found its force constants by perturbation theory, at 500 eV and Γ. They were interpolated to 4×4×4 wavevectors, with the long-ranged forces of the Born charges. A mode's diffusivity sums its couplings to the others by the heat flux, and we gave that sum's delta function a Gaussian's standard deviation of 1.1 meV, which is four spacings of the lower half of the modes. The modes have Bose–Einstein statistics, and the structure is frozen at every temperature. Anharmonicity, the long free paths of sound waves, any electrons' heat and a film's interfaces are left out.", "known_error": "It usually reads low, and it failed its check on films. For about 55 bulk oxide glasses at room temperature, it gave a median 0.8 of the measured value, and 0.65 to 1.1 for eight in ten. About a quarter of those were measured as diffusivities, which we multiplied by our own heat capacities. For 19 oxide and nitride films the median was 0.8 too, but that range was 0.5 to 1.6, and it predicted the changes between one laboratory's films no better than assuming none. In–Zn and In–Ga–Zn oxides read 0.45 to 0.75, and no oxide of Hf or Zr could be checked. Other temperatures are nearly unchecked, and the cold values can be much lower still, as Si₃N₄'s was at 100 K.", "numerical_tests": "In tests on three to fourteen oxide cells each, other k-points, a higher cutoff or HSE06 moved the value at 300 K by under 2%. Twice the atoms moved Al₂O₃'s by 2%, and SiO₂'s by −1 ± 8%. VASP's force constants, with our own sum, agreed within 3% in two cells.", "cautions": ["Some of these results are doubtful; see the notes after them."], "at_300_k_w_per_m_k": 0.543, "its_standard_error_over_the_cells": 0.03, "by_cell_at_300_k_w_per_m_k": {"1": 0.44, "2": 0.519, "3": 0.583, "4": 0.543, "5": 0.621, "6": 0.552}, "thermal_diffusivity_at_300_k_mm2_per_s": 0.273, "by_temperature_w_per_m_k": {"100 K": 0.3, "150 K": 0.394, "200 K": 0.459, "250 K": 0.507, "300 K": 0.543, "400 K": 0.592, "500 K": 0.621, "600 K": 0.64}, "notes_on_the_results": {"cautions": ["In cell 5, some interpolated modes away from Γ are imaginary, and are left out."]}}, "minimum_thermal_conductivity": {"method": "Cahill and Pohl's formula, for comparison, with the speeds of sound from Voigt's averages of VASP's r²SCAN+rVV10 elastic constants. For those a learned potential proposed how the ions follow a strain.", "known_error": "For about 75 oxides and nitrides, the value at 300 K was a median 1.0 times the measured one, and 0.7 to 1.6 for eight in ten. Such cells' Young's moduli average about a fifth under the measured ones, so the speeds are probably a tenth low.", "longitudinal_and_transverse_speeds_km_per_s": [3.38, 2.01], "at_300_k_w_per_m_k": 0.64, "at_high_temperature_w_per_m_k": 0.67}, "thermodynamics": {"method": "Our harmonic sums over the same r²SCAN+rVV10 modes of our DFT code, at constant volume.", "known_error": "They weren't checked against measurements. They leave out anharmonicity, expansion, the glass transition and the configurational entropy.", "heat_capacity_j_per_g_k": {"100 K": 0.146, "150 K": 0.211, "200 K": 0.262, "250 K": 0.301, "300 K": 0.331, "400 K": 0.371, "500 K": 0.396, "600 K": 0.412}, "vibrational_entropy_at_300_k_j_per_k_and_mole_of_atoms": 20.3, "zero_point_energy_mev_per_atom": 74.3}, "vibrations": {"method": "Our sums over the same harmonic r²SCAN+rVV10 modes and Allen–Feldman diffusivities of our DFT code, with the cells pooled. A participation ratio is 1 where all atoms share a mode's energy equally.", "known_error": "They weren't checked against measurements. In four cells of various glasses, VASP's wavenumbers agreed within about 5 cm⁻¹ (root mean square). So small a cell describes the lowest band poorly, and overstates a localised mode's participation ratio.", "columns": ["per cent of the modes", "their mean diffusivity in mm²/s", "per cent of the conductivity at 300 K", "their mean participation ratio at Γ", "per cent of the infrared intensity at Γ, by the Born charges of every cell"], "by_wavenumber_per_cm": {"0 to 100": [11.6, 0.461, 26.7, 0.26, 0.8], "100 to 200": [16.9, 0.303, 24.8, 0.37, 4.0], "200 to 300": [16.5, 0.272, 20.2, 0.38, 10.6], "300 to 400": [13.6, 0.224, 12.3, 0.33, 9.4], "400 to 500": [11.0, 0.131, 5.1, 0.22, 8.7], "500 to 600": [6.6, 0.114, 2.2, 0.13, 12.3], "600 to 700": [6.1, 0.206, 2.9, 0.15, 23.0], "700 to 800": [6.3, 0.221, 2.7, 0.17, 21.6], "800 to 900": [3.8, 0.312, 1.7, 0.2, 5.6], "900 to 1000": [5.3, 0.2, 1.2, 0.17, 3.3], "1000 to 1100": [2.2, 0.043, 0.1, 0.06, 0.7]}}, "dielectric_response": {"method": "Perturbation theory in r²SCAN+rVV10 by our DFT code, on a shifted 2×2×2 mesh, with the ions' part from the harmonic modes at Γ. One soft mode can dominate that part in a cell, so these are medians over every cell.", "known_error": "These weren't themselves checked against measurements. In 356 oxide cells both constants were a median 2% above those of a method in VASP, whose static constant erred by about 25% against measured oxides. That one was 1.6 to 1.8 times too high for five of nine films with much La or Zr, and only 0.4 to 0.6 of the four highest measured constants, those of Nb₂O₅, SrTa₂O₆, LaLuO₃ and a bismuth borate.", "electronic_dielectric_constant": 3.85, "static_dielectric_constant": 15.9, "mean_born_charges_e": {"Ge": 3.95, "O": -2.21, "Ta": 6.17, "Ti": 5.03, "W": 5.34}}, "run_times": ["r²SCAN+rVV10 relaxation, perturbation theory with a field and Allen–Feldman sums in our DFT code, 6 runs (101 to 102 atoms): 615 to 1,586 s each on 16 vCPUs (AMD EPYC)."]}